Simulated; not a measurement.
{"formula": "SrZn3In9", "space_group": "C2/m", "property": "optical response and colour of a metal", "method": {"name": "r²SCAN", "program": "dft", "known_error": "In our tests on 21 metals, its reflectance near 633 nm missed the measured one by 4 percentage points in the median, but by 19 to 28 in copper, TiN and AuAl₂, and in an earlier test by 38 in VN."}, "notes": ["The spectrum is that of independent particles, without local fields or spin–orbit coupling. The free electrons' damping isn't calculated, but taken as 0.1 eV. The transitions between bands are smeared by 0.1 eV, and their lifetimes, which would smooth peaks and dips, are left out.", "A reflectance is a flat surface's at normal incidence, and the colour is that of its mirror reflection in daylight. They and ε are means over polarisations. The film is free-standing and has that mean ε, and the sunlight is AM1.5G. The sphere is far smaller than the wavelength, and a value for a range is a mean over photon energy.", "The lowest plasmon is taken as the first energy at which ε₁ rises through zero with an ε₂ under 2, or under 5 if that zero is sharp. The strongest peak of energy loss can lie far higher. Over 8 eV ε₁ often grazes zero, so the plasmon can be many eV wide, and another zero could have counted. Its energy hasn't been tested against measurement."], "values": {"unscreened_plasma_energy_of_free_electrons_eV": 5.71, "least_unscreened_plasma_energy_over_polarisations_eV": 5.5, "polarisation_of_plasmon_and_onset": "none, as they are those of the mean ε", "lowest_plasmon_eV": 11.06, "interband_onset_eV": null, "reflectance_percent": {"450 nm": 85, "550 nm": 83, "633 nm": 83, "650 nm": 83}, "permittivity_at_633_nm": {"ε1": -35, "ε2": 26}, "interband_ε2": {"0.5 eV": 153, "0.75 eV": 108, "1 eV": 97, "1.25 eV": 69, "1.5 eV": 46, "2 eV": 24, "3 eV": 7.1, "5 eV": 1.5}, "plasmonic_quality_−ε1/ε2_at_633_nm": 1.4, "colour_CIELAB": {"L*": 93, "a*": 0, "b*": -1, "C*": 1}, "sunlight_absorbed_by_an_opaque_piece_percent": 17, "daylight_through_a_10_nm_film_percent": 13, "width_of_hyperbolic_range_eV": 0.0, "absorption_of_a_small_sphere_in_water_um2_per_um3": {"400 to 700 nm": 5.5, "700 to 1350 nm": 1.6}, "mean_interband_ε2_from_800_to_2500_nm": 90}, "structure": {"cell": {"a": 5.589, "b": 16.755, "c": 7.273, "beta": 110.87}, "sites": [["Sr", "2a", 0, 0, 0], ["Zn", "2d", 0, 0.5, 0.5], ["Zn", "4e", 0.25, 0.25, 0], ["In", "2c", 0, 0, 0.5], ["In", "8j", 0.0904, 0.3858, 0.2202], ["In", "8j", 0.1528, 0.1828, 0.3393]], "relaxed_in": "r²SCAN", "starting_structure": "a calculated one from the Alexandria database"}, "ground_state": {"method": "r²SCAN", "program": "dft", "energy_above_hull_meV_per_atom": 86, "magnetic_order": "none"}, "notes_on_the_results": {"notes": ["The free electrons' plasma energy is 5.71 eV (5.9 at 3° from a, 5.8 along b and 5.5 nearly perpendicular to the ab plane). With the transitions between bands, the lowest plasmon lies at 11.06 eV, where the mean ε₁ rises through zero and ε₂, with the free electrons' part, is 0.21.", "The mean ε₂ of the transitions between bands is already over 1 at 0.3 eV, the lowest energy that is looked at, so no onset is given. A clear window, in which it stays under 1 just above the plasmon, is looked for only where the plasmon lies under 5 eV.", "At 633 nm, depending on the polarisation, the reflectance runs from 82 to 85%, a contrast of 3 points.", "The absorption of a small sphere of it in water has no strong, clear peak between 0.5 and 5 eV, but rises to 106 μm² per μm³ by 5 eV. The sphere's plasmon needs ε₁ near −3.5 and a small ε₂."]}, "run_times": {"this_property": ["r²SCAN single point with independent-particle optics (13 atoms, 192 k-points, 179 bands, k·p interpolation between the k-points): 64 s on 16 vCPUs (AMD EPYC)."]}}